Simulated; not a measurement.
{"formula": "Hf2AuP", "space_group": "R-3m", "property": "Mössbauer parameters", "of": {"nucleus": "197Au"}, "method": {"name": "r²SCAN", "program": "dft", "known_error": "Those of linear gold(I) were 11 to 38% too small, and those of square-planar gold(III) up to 1.9 mm/s off, most of all where the measured one is near zero."}, "notes": ["Spin–orbit coupling is left out, which can move the gradients at and beside Hf and Au. In our tests it moved some heavy elements' by next to nothing, and Bi's in Bi₂Se₃ by over half.", "The line was fitted to shifts from −1.47 to +2.45 mm/s, so one outside that range may be further off."], "values": {"sites": {"Au": {"isomer_shift_mm_per_s": null, "quadrupole_splitting_mm_per_s": -3.83, "Vzz_1e21_V_per_m2": -36.1, "asymmetry": 0, "Vzz_axis": "along c"}}}, "structure": {"cell": {"a": 3.578, "c": 20.922}, "sites": [["Hf", "6c", 0, 0, 0.2381], ["Au", "3a", 0, 0, 0], ["P", "3b", 0, 0, 0.5]], "relaxed_in": "r²SCAN", "starting_structure": "a calculated one from the Alexandria database"}, "ground_state": {"method": "r²SCAN", "program": "dft", "energy_above_hull_meV_per_atom": 106, "magnetic_order": "none"}, "notes_on_the_results": {"notes": ["The parameters are for atoms at rest. Velocities are for the γ ray of 77.3 keV. The splitting has the sign of eQVzz, for the ground level's tabulated quadrupole moment Q of +547 mb (Stone, IAEA, INDC(NDS)-0833, 2021).", "At Au the isomer shift comes out as +6.94 mm/s.", "By Löwdin's projections in the DFT code, Au's d orbitals hold 9.55 electrons, and dxy + dx²−y² − (dxz + dyz)/2 − dz² is +0.06, with z along the axis of Vzz. These counts move charge from anions to cations, so they compare only between sites with like neighbours, and to about 0.03 electron. A positive imbalance makes Vzz more positive, but uneven p orbitals, which aren't counted, often outweigh it.", "The isomer shift is against a source in Pt, from the density at the nucleus by a straight line that is fitted to the measured shifts of 12 sites. It misses those by nearly a fifth of their range, so the shift isn't given as a value."]}, "run_times": {"this_property": ["r²SCAN single point with electric field gradients (4 atoms, 16,384 k-points): 1.8 min on 4 vCPUs (Intel Xeon).", "r²SCAN single point with electric field gradients on a coarser k-mesh as a check (4 atoms, 6,125 k-points): 83 s on 4 vCPUs (Intel Xeon).", "r²SCAN single point (4 atoms, 3,200 k-points): 49 s on 4 vCPUs (Intel Xeon).", "Together these used 16 vCPU-minutes."]}}